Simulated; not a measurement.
{"formula": "MgPt4", "space_group": "I4/m", "property": "magnetic ground state among collinear orders", "method": {"name": "r²SCAN", "program": "dft", "known_error": "On metals with no moment on V to Ni or in an f shell in our tests, it told rightly whether a magnet has a net moment or is an antiferromagnet in 4 of 7, gave moments to 7 of 18 that have no magnetic order, and made weak magnets' moments several times too large. Its competing phases and elements may have used any of our builds. Put on one zero, their energies agreed within 0.13 meV per atom in nine of ten, but about one magnetic run in fifty ended in another state."}, "notes": ["The moments are spins alone, and a site's is that within a sphere whose radius is about 0.4 of its atom's shortest bond.", "The values with spin–orbit coupling rest on a further run, with no atom moved and the spins started along c. All the others leave it out.", "The polarisation is averaged over about 0.1 eV."], "caution": "Some of these results are doubtful; see the notes after them.", "values": {"magnetic_order": "ferromagnetic", "kind_of_order_is_decided_in_this_method": false, "net_moment_μB_per_formula_unit": 0.46, "magnetisation_T": 0.07, "site_moments_μB": {"Pt": 0.12}, "spin_polarisation_at_fermi_level_percent": 0, "with_spin_orbit": {"net_spin_moment_μB_per_formula_unit": 0.0}, "without_it_on_the_same_k_points": {"net_spin_moment_μB_per_formula_unit": 0.44}, "list_of_orders": [{"order": "parallel spins", "energy_meV_per_magnetic_atom": 0}, {"order": "no moments", "energy_meV_per_magnetic_atom": 0.6}]}, "structure": {"cell": {"a": 6.226, "c": 3.958}, "sites": [["Mg", "2a", 0, 0, 0], ["Pt", "8h", 0.1982, 0.3959, 0]], "relaxed_in": "r²SCAN", "starting_structure": "a calculated one from the Alexandria database"}, "ground_state": {"method": "r²SCAN", "program": "dft", "energy_above_hull_meV_per_atom": 84}, "notes_on_the_results": {"notes": ["By their coarse meshes of k-points, the list's energies can be several meV off.", "The magnetic order is undecided, since the lowest states are too close to rank with confidence. One of them has no moments, and the values are for another. DFT often gives a metal weak moments that the real one lacks, so this one's may not be real.", "This is the lowest state found from seven collinear starts. The list's distances and energies, per Pt, are from rougher runs with fewer k-points, on the structure relaxed from parallel spins. With the full k-points, and relaxed only where that promised a gain, the best other state lies 0.9 meV per Pt higher.", "Its states at the Fermi level have no value with spin–orbit coupling, since the ground state and the further runs with it and without it don't all have the same net moment, which may or may not be the coupling's doing.", "The moments vanish in a run with spin–orbit coupling, so the magnetic order that is given may exist only without it."]}}